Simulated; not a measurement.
{"formula": "TlCu(CO3)(OH)", "space_group": "P6_3/m", "property": "magnetic ground state among collinear orders", "method": {"name": "r²SCAN+rVV10", "program": "dft", "known_error": "On insulators without a U in our tests, it told rightly whether a magnet has a net moment or is an antiferromagnet in 124 of 135, missed measured ordered moments by 0.4 μB on average, and gave an order to 9 of 22 that really have none. Its competing phases and elements may have used any of our builds. Put on one zero, their energies agreed within 0.13 meV per atom in nine of ten, but about one magnetic run in fifty ended in another state."}, "notes": ["The moments are spins alone, and a site's is that within a sphere whose radius is about 0.4 of its atom's shortest bond.", "A label such as O1 counts that element's sites, in the structure's order.", "The values with spin–orbit coupling rest on a further run, with no atom moved and the spins started along c. All the others leave it out.", "r²SCAN binds monovalent Cu in oxides too weakly against divalent Cu and the metal, by about 0.1 eV for each Cu atom in our test against measurement. So it makes Cu₂O unstable against CuO and Cu, though the real one is stable.", "Without a U, the gap in r²SCAN+rVV10 of a compound with moments on an open d shell can be several times too narrow."], "caution": "Some of these results are doubtful; see the notes after them.", "structure": {"cell": {"a": 10.808, "c": 6.025}, "sites": [["Tl", "6h", 0.1319, 0.2789, 0.25], ["Cu", "6g", 0.5, 0, 0], ["H", "6h", 0.1972, 0.5989, 0.25], ["C", "6h", 0.4296, 0.1948, 0.25], ["O", "6h", 0.1125, 0.5057, 0.25], ["O", "6h", 0.3892, 0.2866, 0.25], ["O", "12i", 0.147, 0.6986, 0.5631]], "relaxed_in": "r²SCAN+rVV10", "starting_structure": "a calculated one from the Materials Project"}, "values": {"magnetic_order": "ferromagnetic", "kind_of_order_is_decided_in_this_method": false, "net_moment_μB_per_formula_unit": 1.0, "magnetisation_T": 0.11, "site_moments_μB": {"Cu": 0.7, "O1": 0.06, "O3": 0.05}, "with_spin_orbit": {"sizes_of_spin_moments_μB": {"Cu": 0.7}, "net_spin_moment_μB_per_formula_unit": 1.0}, "without_it_on_the_same_k_points": {"sizes_of_spin_moments_μB": {"Cu": 0.7}, "net_spin_moment_μB_per_formula_unit": 1.0}, "list_of_orders": [{"order": "parallel spins", "energy_meV_per_magnetic_atom": 0}, {"order": "spins opposed in none of the Cu–Cu pairs at 3.01 Å and 1/3 at 5.40 Å", "energy_meV_per_magnetic_atom": 0.4}, {"order": "spins opposed in none of the Cu–Cu pairs at 3.01 Å and 2/3 at 5.40 Å", "energy_meV_per_magnetic_atom": 0.9}, {"order": "spins opposed in 1/3 of the Cu–Cu pairs at 3.01 Å and 1/3 at 5.40 Å", "energy_meV_per_magnetic_atom": 2.1}, {"order": "spins opposed in all of the Cu–Cu pairs at 3.01 Å and 2/3 at 5.40 Å", "energy_meV_per_magnetic_atom": 5.4}]}, "ground_state": {"method": "r²SCAN+rVV10", "program": "dft", "energy_above_hull_meV_per_atom": 14}, "notes_on_the_results": {"notes": ["By their coarse meshes of k-points, the list's energies can be several meV off.", "The magnetic order is undecided, since the lowest states are too close to rank with confidence. One of them has opposed spins and no net moment, and the values are for another.", "This is the lowest state found from 14 collinear starts. The list's distances and energies, per Cu, are from rougher runs with fewer k-points, on the structure relaxed from parallel spins. With the full k-points, and relaxed only where that promised a gain, the best other state lies 0.5 meV per Cu higher. In the rougher runs, an opposed order at +2.5 meV per Cu has a gap in r²SCAN+rVV10 that is 0.11 eV wider than parallel spins'. The list leaves out further states, from +2.5 up."]}}